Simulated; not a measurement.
{"formula": "K2LaNpO6", "space_group": "Fm-3m", "property": "spin–orbit splittings at the band edges", "method": {"name": "r²SCAN with spin–orbit coupling", "program": "dft", "known_error": "In our tests on 11 semiconductors with no atom heavier than tellurium, r²SCAN's split-off energies were typically 5% under the measured ones (in Carrier and Wei, arXiv:cond-mat/0403409), while its gaps are usually too narrow, and its spin splittings have had only one test against measurement (Sakano et al., arXiv:1205.3005)."}, "notes": ["The bands, and so the gap, were made self-consistent with spin–orbit coupling, with no atom moved.", "The crystal has an inversion, which with time reversal keeps every level twofold, so no band's spins are split.", "The remaining notes are on the crystal's structure and ground state.", "Where empty 5f levels set the gap, that in r²SCAN can be far narrower than a hybrid functional's, and we haven't tested it against measurement.", "With spin–orbit coupling a gap in r²SCAN is usually too narrow, so it needn't be nearer the real one than the gap without."], "structure": {"cell": {"a": 8.786}, "sites": [["K", "8c", 0.25, 0.25, 0.25], ["La", "4a", 0, 0, 0], ["Np", "4b", 0.5, 0.5, 0.5], ["O", "24e", 0.2708, 0, 0]], "relaxed_in": "r²SCAN", "starting_structure": "a calculated one from the Alexandria database"}, "values": {"r²SCAN_gap_without_the_coupling_eV": 1.39, "r²SCAN_gap_with_the_coupling_eV": 0.99, "valence_top_at": "Γ", "conduction_bottom_at": "L", "valence_spin_splitting_meV": 0, "valence_spin_splitting_coefficient_α_eV_Å": 0, "conduction_spin_splitting_meV": 0, "conduction_spin_splitting_coefficient_α_eV_Å": 0}, "ground_state": {"method": "r²SCAN", "program": "dft", "energy_above_hull_meV_per_atom": 26, "magnetic_order": "none"}, "notes_on_the_results": {"notes": ["Without the coupling, the valence edge at Γ is a threefold level. With it, the second pair of levels there lies under 1 meV lower than the first, and the third 566 meV lower. The closest fit to one threefold level has a split-off energy of 566 meV. That doesn't count as a value, since without the coupling another level lies only 233 meV beyond it, and may be among those pairs.", "Without the coupling, the conduction edge isn't a threefold level that lies clear of the other bands, so it gets no split-off energy."]}, "run_times": {"this_property": ["r²SCAN+SOC single point with band energies (10 atoms, 4×4×4 k-mesh, with a search for the band edges over many further k-points): 23 s on 16 vCPUs (Intel Xeon)."]}}